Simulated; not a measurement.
{"material": "amorphous SiO₂/largely crystalline HfO₂ with an oxide layer of 75% Be and 25% Ca", "family": "dipole layers between amorphous silica and largely crystalline hafnia", "design": {"dopant": "Be", "codopant": "Ca", "share": 25}, "added_cations_1e14_per_cm2": {"Be": 5.44, "Ca": 1.81}, "method": "Learned potentials made this structure. NEP89 quenched the two films, and PET-MAD relaxed them, and then, with every mass set to 25 u, melted the middle of the stack at 5000 K, held it at 3200 K for 4.5 ps, cooled it to 1400 K in 9 ps and then to 100 K, and relaxed it. r²SCAN at 500 eV (PAW, Γ point, dipole correction) then relaxed it for up to 12 steps, towards 0.12 eV/Å. Atoms tagged 0 stayed where the potentials put them, and those tagged 2 moved as one body. The undoped stacks' and crystalline oxides' values were calculated beforehand in the DFT code, with the same PAW files. A threshold shift is the vacuum step of a blank, which is the same stack with a layer of HfO₂, less this stack's.", "check_against_measurements": "This method missed its check: for six elements, differences between mean shifts were 0.32 V off, where 0.25 was allowed and predicting no change gives 0.44. That supports a large change's direction, and not its size. The other quantities are unchecked. No measured shift was compared for Be. No measured shift was compared for Ca.", "limits": "There is no silicon channel, gate metal or fixed charge, and the layer was put at the interface by hand. The potentials have no explicit long-range electrostatics. PET-MAD's energies favour large dipoles more than r²SCAN's do, so it probably exaggerates differences between layers. The slab's free faces can set its gap. The melt's height is fixed by an assumed volume for each oxide, which the added thickness mostly repeats.", "note": "This is one small glass. Its step scatters from glass to glass by 0.6 to 1.2 V, depending on the layer, so only the mean of many is a prediction. A state's shares are as the DFT code divides it among the atoms, and another division would give other shares.", "zero_of_the_shifts": "The blank only adds HfO₂ to HfO₂, which should shift nothing, yet its vacuum step lies 0.26 ± 0.05 V from that of the stack with no layer, for an unknown cause. So the zero of these shifts is unsure by about that much, and those from the blank were mostly more negative than the measured ones. This layer's mean shift is negative from the blank and positive from the stack with no layer, so the calculation doesn't show which way it moves a threshold.", "threshold_shift_of_all_cells_V": {"mean": -0.222, "standard_error": 0.069, "cells": 128, "mean_from_the_stack_with_no_layer": 0.042}, "r2SCAN": {"vacuum_step_hafnia_less_silica_eV": -2.482, "slab_gap_eV": 3.537, "highest_filled_state_shares": {"O": 0.94, "Si": 0.04, "Hf": 0.0, "Be": 0.02, "Ca": 0.0}, "lowest_empty_state_shares": {"O": 0.39, "Si": 0.0, "Hf": 0.61, "Be": 0.0, "Ca": 0.0}, "threshold_shift_V": 1.748, "largest_force_left_eV_per_angstrom": 0.072, "dopants": {"Be": {"effective_coordination_number": 3.16, "oxygen_bond_angstrom": 1.571, "share_of_its_oxygens_on_Si": 0.87, "share_of_its_oxygens_on_Hf": 0.33}, "Ca": {"effective_coordination_number": 5.16, "oxygen_bond_angstrom": 2.351, "share_of_its_oxygens_on_Si": 0.45, "share_of_its_oxygens_on_Hf": 0.73}}, "Si_O_Si_bridges": 39, "oxygens_on_one_Si": 18, "O_O_bonds": 0}, "structure_from_the_learned_potentials": {"cell_angstrom": [10.5, 10.5, 28.0], "elements": "O O Si O O O O O O O Si O O O Si Si O O Si Si O O Si Si O O Si O Si Si O Si Si Si Si Si O Si Si O Si O Si O O O O O Si O O O O O O Si O O O O O O O Si O O Si O O O O O O Hf Hf Hf O O O Hf O O O O O Hf O O O Hf Hf Hf O O O Hf O O O O O Hf O O O O O O O Hf O O O O Hf O Hf O O Hf Hf O O O Hf O O O O O Hf O Hf Hf Hf Hf O Hf O O O Hf O Hf O O Be O O O O Be O Be Be Be O Be Ca Ca", "tags": "1010001011010010111101101000001110001111111110101111000010000010000101112211222121112211111212222121121221212212111112122111222222211112111222211111111111111111", "positions_angstrom": [[8.466, 8.941, 10.062], [10.096, 2.97, 6.156], [0.662, 9.389, 15.399], [10.276, 7.886, 8.279], [8.275, 9.634, 7.636], [0.673, 5.413, 7.398], [8.179, 4.649, 10.508], [6.567, 9.819, 5.491], [1.222, 6.234, 9.811], [0.247, 4.157, 14.276], [7.968, 6.648, 6.505], [4.363, 5.508, 17.052], [10.433, 0.871, 7.7], [6.603, 4.826, 8.497], [8.95, 9.027, 11.612], [10.237, 1.318, 6.146], [3.61, 6.16, 11.107], [6.419, 9.469, 14.0], [5.279, 0.19, 13.824], [2.202, 5.46, 10.847], [8.426, 7.992, 5.649], [3.915, 1.877, 11.138], [5.526, 1.995, 11.422], [3.906, 7.888, 8.055], [9.958, 9.59, 14.33], [9.047, 0.356, 5.522], [1.273, 0.52, 8.532], [5.052, 3.951, 6.675], [8.095, 9.594, 6.023], [8.754, 8.41, 8.588], [5.71, 1.674, 13.09], [4.795, 7.18, 10.771], [3.173, 2.558, 9.859], [2.573, 0.771, 5.992], [4.541, 2.48, 7.126], [5.128, 10.182, 6.156], [1.86, 0.012, 15.144], [0.017, 4.706, 12.677], [1.284, 9.512, 11.297], [8.757, 0.068, 12.148], [6.621, 4.771, 10.13], [5.12, 8.15, 12.041], [0.544, 2.821, 15.215], [2.616, 4.021, 10.233], [1.445, 5.388, 12.3], [2.347, 10.496, 7.427], [5.893, 3.556, 10.98], [4.578, 6.407, 7.906], [9.242, 3.452, 10.155], [10.276, 3.706, 11.439], [6.103, 6.239, 10.587], [8.776, 1.965, 10.285], [7.896, 7.128, 8.074], [5.435, 1.147, 6.838], [3.135, 2.264, 6.33], [9.962, 4.317, 7.118], [2.576, 8.624, 11.527], [4.354, 2.448, 8.733], [2.32, 7.533, 7.816], [6.473, 6.124, 6.148], [8.878, 5.3, 6.395], [1.109, 0.936, 5.311], [4.388, 8.21, 9.568], [0.96, 6.769, 8.292], [9.624, 3.639, 8.565], [4.681, 8.892, 7.041], [5.628, 5.337, 7.298], [1.866, 1.826, 9.276], [3.78, 10.468, 5.232], [10.484, 8.565, 11.662], [9.35, 5.773, 13.033], [1.064, 9.945, 9.719], [5.71, 5.697, 20.757], [6.964, 2.195, 22.339], [8.391, 3.958, 17.42], [5.772, 2.36, 18.612], [8.433, 5.7, 20.944], [5.71, 2.196, 20.757], [5.672, 0.447, 22.714], [3.085, 7.317, 16.619], [5.671, 7.452, 22.713], [1.957, 1.032, 17.997], [9.729, 7.45, 19.121], [7.167, 4.654, 15.914], [0.418, 3.948, 22.705], [9.549, 7.448, 21.232], [6.469, 0.891, 10.802], [1.852, 5.604, 16.764], [6.937, 4.247, 18.78], [3.31, 0.688, 16.532], [7.948, 9.635, 15.522], [6.967, 9.194, 22.339], [4.401, 2.409, 17.074], [3.185, 2.198, 20.953], [5.713, 9.193, 20.755], [9.547, 3.948, 21.231], [0.418, 0.447, 22.706], [6.503, 7.152, 17.659], [8.434, 9.197, 20.945], [4.394, 3.927, 19.1], [1.28, 0.285, 12.268], [4.297, 7.45, 21.243], [6.624, 6.501, 13.582], [8.114, 7.446, 22.762], [2.859, 3.948, 22.765], [4.439, 7.443, 19.136], [5.671, 3.95, 22.714], [1.649, 3.906, 18.68], [8.112, 3.948, 22.757], [1.71, 9.197, 22.338], [9.67, 3.846, 19.092], [0.417, 7.448, 22.706], [3.796, 9.309, 17.193], [9.926, 0.45, 19.118], [5.573, 5.749, 18.686], [10.266, 9.513, 16.767], [0.435, 2.146, 18.616], [0.461, 5.692, 20.749], [4.609, 7.383, 15.398], [1.711, 5.696, 22.337], [6.966, 5.698, 22.338], [1.658, 7.637, 18.29], [4.949, 0.493, 19.013], [2.11, 2.785, 15.773], [9.548, 0.449, 21.233], [3.182, 9.2, 20.953], [2.858, 0.448, 22.768], [3.183, 5.699, 20.951], [0.457, 2.196, 20.751], [8.114, 0.446, 22.76], [4.299, 0.449, 21.244], [6.909, 9.754, 17.181], [6.449, 6.547, 15.581], [0.264, 9.035, 18.67], [5.495, 9.11, 18.4], [4.299, 3.95, 21.242], [10.144, 2.765, 16.626], [3.053, 3.971, 17.3], [7.298, 2.198, 17.35], [0.46, 9.193, 20.751], [8.431, 2.197, 20.944], [1.712, 2.197, 22.337], [2.857, 7.448, 22.766], [0.549, 5.761, 18.491], [4.994, 0.734, 15.326], [8.15, 7.634, 15.43], [7.979, 0.948, 11.0], [7.965, 8.016, 12.394], [0.212, 1.632, 14.152], [3.945, 10.182, 13.178], [1.455, 7.965, 15.429], [3.802, 9.013, 12.272], [8.195, 0.944, 14.697], [6.408, 8.072, 12.992], [8.027, 6.543, 12.898], [9.355, 0.572, 13.687], [9.651, 5.568, 17.126], [1.365, 0.677, 13.669], [6.579, 2.464, 15.157], [10.172, 6.429, 15.148]]}, "structure_after_r2SCAN": {"cell_angstrom": [10.5, 10.5, 28.0], "elements": "O O Si O O O O O O O Si O O O Si Si O O Si Si O O Si Si O O Si O Si Si O Si Si Si Si Si O Si Si O Si O Si O O O O O Si O O O O O O Si O O O O O O O Si O O Si O O O O O O Hf Hf Hf O O O Hf O O O O O Hf O O O Hf Hf Hf O O O Hf O O O O O Hf O O O O O O O Hf O O O O Hf O Hf O O Hf Hf O O O Hf O O O O O Hf O Hf Hf Hf Hf O Hf O O O Hf O Hf O O Be O O O O Be O Be Be Be O Be Ca Ca", "tags": "1010001011010010111101101000001110001111111110101111000010000010000101112211222121112211111212222121121221212212111112122111222222211112111222211111111111111111", "positions_angstrom": [[8.474, 9.003, 10.036], [10.096, 2.97, 6.156], [0.53, 9.632, 15.235], [10.276, 7.886, 8.279], [8.275, 9.634, 7.636], [0.673, 5.413, 7.398], [8.169, 4.771, 10.486], [6.567, 9.819, 5.491], [1.193, 6.281, 9.825], [0.063, 4.359, 14.197], [7.968, 6.648, 6.505], [4.158, 5.766, 16.863], [10.433, 0.871, 7.7], [6.603, 4.826, 8.497], [8.931, 9.173, 11.578], [10.237, 1.318, 6.146], [3.601, 6.219, 11.122], [6.345, 9.622, 13.962], [5.192, 0.322, 13.782], [2.202, 5.509, 10.822], [8.426, 7.992, 5.649], [3.84, 2.002, 11.144], [5.45, 2.085, 11.377], [3.906, 7.888, 8.055], [9.829, 9.809, 14.177], [9.047, 0.356, 5.522], [1.273, 0.52, 8.532], [5.052, 3.951, 6.675], [8.095, 9.594, 6.023], [8.754, 8.41, 8.588], [5.629, 1.786, 13.038], [4.776, 7.247, 10.767], [3.136, 2.613, 9.815], [2.573, 0.771, 5.992], [4.541, 2.48, 7.126], [5.128, 10.182, 6.156], [1.728, 0.258, 15.032], [-0.051, 4.847, 12.575], [1.266, 9.593, 11.288], [8.676, 0.219, 12.057], [6.606, 4.844, 10.118], [5.092, 8.27, 11.995], [0.361, 3.011, 15.086], [2.608, 4.1, 10.144], [1.434, 5.428, 12.271], [2.347, 10.496, 7.427], [5.876, 3.636, 10.966], [4.578, 6.407, 7.906], [9.186, 3.535, 10.131], [10.238, 3.777, 11.394], [6.09, 6.314, 10.574], [8.597, 2.102, 10.28], [7.896, 7.128, 8.074], [5.435, 1.147, 6.838], [3.135, 2.264, 6.33], [9.962, 4.317, 7.118], [2.534, 8.684, 11.543], [4.354, 2.448, 8.733], [2.32, 7.533, 7.816], [6.473, 6.124, 6.148], [8.878, 5.3, 6.395], [1.109, 0.936, 5.311], [4.365, 8.251, 9.557], [0.96, 6.769, 8.292], [9.624, 3.639, 8.565], [4.681, 8.892, 7.041], [5.628, 5.337, 7.298], [1.841, 1.85, 9.258], [3.78, 10.468, 5.232], [10.45, 8.693, 11.701], [9.294, 5.951, 12.848], [1.05, 9.945, 9.7], [5.478, 5.978, 20.563], [6.732, 2.476, 22.144], [8.185, 4.21, 17.266], [5.558, 2.636, 18.419], [8.201, 5.98, 20.749], [5.478, 2.476, 20.562], [5.44, 0.727, 22.519], [2.939, 7.564, 16.402], [5.439, 7.733, 22.518], [1.748, 1.225, 17.866], [9.53, 7.738, 18.925], [6.965, 4.9, 15.772], [0.186, 4.228, 22.51], [9.317, 7.728, 21.037], [6.336, 0.93, 10.762], [1.651, 5.868, 16.592], [6.719, 4.52, 18.604], [3.173, 0.919, 16.43], [7.89, 9.867, 15.471], [6.735, 9.475, 22.144], [4.217, 2.7, 16.878], [2.953, 2.479, 20.758], [5.481, 9.473, 20.56], [9.315, 4.228, 21.036], [0.186, 0.728, 22.511], [6.276, 7.43, 17.483], [8.202, 9.477, 20.75], [4.163, 4.207, 18.914], [1.261, 0.424, 12.176], [4.065, 7.731, 21.048], [6.576, 6.649, 13.455], [7.882, 7.726, 22.567], [2.627, 4.228, 22.57], [4.232, 7.704, 18.962], [5.439, 4.23, 22.519], [1.431, 4.158, 18.495], [7.88, 4.228, 22.562], [1.478, 9.477, 22.144], [9.451, 4.1, 18.918], [0.185, 7.728, 22.511], [3.636, 9.51, 17.013], [9.695, 0.718, 18.935], [5.354, 6.018, 18.492], [10.1, 9.775, 16.589], [0.233, 2.386, 18.428], [0.229, 5.972, 20.554], [4.449, 7.609, 15.177], [1.479, 5.976, 22.143], [6.734, 5.978, 22.144], [1.464, 7.901, 18.105], [4.695, 0.769, 18.771], [1.916, 2.996, 15.646], [9.316, 0.729, 21.038], [2.95, 9.481, 20.758], [2.626, 0.729, 22.573], [2.951, 5.98, 20.757], [0.225, 2.476, 20.556], [7.882, 0.727, 22.566], [4.067, 0.729, 21.049], [6.811, 10.009, 17.115], [6.302, 6.796, 15.409], [0.1, 9.306, 18.491], [5.326, 9.359, 18.227], [4.067, 4.23, 21.047], [9.939, 2.965, 16.473], [2.842, 4.24, 17.121], [7.108, 2.45, 17.207], [0.228, 9.473, 20.556], [8.199, 2.477, 20.75], [1.48, 2.478, 22.142], [2.625, 7.728, 22.571], [0.349, 6.035, 18.297], [4.88, 0.908, 15.266], [8.024, 7.862, 15.345], [7.84, 1.03, 10.932], [7.916, 8.194, 12.355], [0.069, 1.839, 13.994], [3.873, 10.279, 13.145], [1.302, 8.207, 15.255], [3.768, 9.101, 12.248], [8.074, 1.157, 14.598], [6.383, 8.265, 12.915], [7.954, 6.691, 12.726], [9.217, 0.769, 13.561], [9.457, 5.809, 16.952], [1.256, 0.908, 13.542], [6.427, 2.687, 15.007], [10.032, 6.662, 14.974]]}, "run_times": ["melt and quench of 2 cells with the learned potential PET-MAD, 64 runs (160 atoms): 3,147 to 11,234 s each on 4 vCPUs (AMD EPYC, Intel Xeon).", "r²SCAN relaxation, 128 runs (160 atoms): 100 to 1,109 s each on 16 vCPUs (AMD EPYC, Intel Xeon).", "HSE06 single point, 4 runs (160 atoms): 388 to 697 s each on 16 vCPUs (AMD EPYC, Intel Xeon)."]}